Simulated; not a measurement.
{"formula": "Mg4RhPt2Au", "space_group": "R-3m", "property": "electric field gradients and quadrupole couplings", "method": {"name": "r²SCAN", "program": "dft", "known_error": "These runs use's own PAW data, which differ from the ground state's."}, "notes": ["The gradients are for atoms at rest. Vzz is the tensor's principal value of largest size. A coupling is the size of eQVzz/h, for the isotope's tabulated quadrupole moment Q (Stone, IAEA, INDC(NDS)-0833, 2021). A site's number counts its element's sites in the structure's order.", "Spin–orbit coupling is left out, which can move the gradients at and beside Pt and Au. In our tests it moved some heavy elements' by next to nothing, and Bi's in Bi₂Se₃ by over half.", "We haven't compared a gradient at Pt with measurement, so the known error doesn't cover it."], "caution": "Some of these results are doubtful; see the notes after them.", "structure": {"cell": {"a": 4.46, "c": 21.816}, "sites": [["Mg", "6c", 0, 0, 0.1224], ["Mg", "6c", 0, 0, 0.3727], ["Rh", "3a", 0, 0, 0], ["Pt", "6c", 0, 0, 0.2503], ["Au", "3b", 0, 0, 0.5]], "relaxed_in": "r²SCAN", "starting_structure": "a calculated one from the Alexandria database"}, "values": {"sites": {"Mg1": {"Vzz_1e21_V_per_m2": -0.11, "asymmetry": 0.0, "isotope": "25Mg", "quadrupole_coupling_size_MHz": 0.533, "highest_NQR_line_MHz": 0.16}, "Mg2": {"Vzz_1e21_V_per_m2": 0.11, "asymmetry": 0.0, "isotope": "25Mg", "quadrupole_coupling_size_MHz": 0.552, "highest_NQR_line_MHz": 0.166}, "Rh": {"Vzz_1e21_V_per_m2": -1.07, "asymmetry": 0.0}, "Pt": {"Vzz_1e21_V_per_m2": 0.66, "asymmetry": 0.0}, "Au": {"Vzz_1e21_V_per_m2": 2.28, "asymmetry": 0.0, "Vzz_axis": "along c (towards a neighbouring Mg)", "isotope": "197Au", "quadrupole_coupling_size_MHz": 30.1, "highest_NQR_line_MHz": 15.1}}}, "ground_state": {"method": "r²SCAN", "program": "dft", "energy_above_hull_meV_per_atom": 32, "magnetic_order": "none"}, "notes_on_the_results": {"notes": ["At Au, a coarser mesh of k-points changes the gradient by 8%.", "By Löwdin's projections in the DFT code, Au's d orbitals hold 9.80 electrons, and dxy + dx²−y² − (dxz + dyz)/2 − dz² is 0.00, with z along the axis of Vzz. These counts move charge from anions to cations, so they compare only between sites with like neighbours, and to about 0.03 electron. A positive imbalance makes Vzz more positive, but uneven p orbitals, which aren't counted, often outweigh it.", "The gradient at Pt is what is left of large parts that cancel.", "The gradient at Au is less sure than the known error says. Those of linear gold(I) were 11 to 38% too small, and those of square-planar gold(III) up to 1.9 mm/s off, most of all where the measured one is near zero.", "At Mg1, Mg2, Rh and Pt, a coarser mesh of k-points may change the gradient by up to a quarter, or by 0.04 × 10²¹ V/m² where it is small."]}, "run_times": {"this_property": ["r²SCAN single point with electric field gradients (8 atoms, 2,916 k-points): 70 s on 4 vCPUs (Intel Xeon).", "r²SCAN single point with electric field gradients on a coarser k-mesh as a check (8 atoms, 1,372 k-points): 60 s on 4 vCPUs (Intel Xeon).", "r²SCAN single point (8 atoms, 864 k-points): 22 s on 4 vCPUs (AMD EPYC).", "Together these used 10 vCPU-minutes."]}}